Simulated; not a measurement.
{"formula": "GaSb", "space_group": "F-43m", "property": "sound speeds, the Debye temperature, and rough estimates of the thermal conductivity", "method": {"name": "Christoffel's equation for sound, starting from the crystal as relaxed in RPBE", "program": "dft", "run_in": "RPBE", "by_quantity": ["Debye temperature, longitudinal speed of sound, transverse speed of sound: RPBE, from the elastic constants"], "in_general": "The elastic constants, from strained cells in the ground state's own method, give the speeds and the Debye temperature. Cahill's model gives the conductivity of a glass, and Slack's formula a rough one for the crystal, with no scattering calculated and the anharmonicity guessed from Poisson's ratio. In our test on 51 measured crystals, with r²SCAN's elastic constants, Slack's was typically off by a factor of 2.6, either way. The ground state's own program gives the stresses. Our own scripts fit the elastic constants to them, and apply the published formulas."}, "values": {"longitudinal_sound_speed_of_a_polycrystal_in_km/s": 3.89, "shear_sound_speed_of_a_polycrystal_in_km/s": 2.34, "Debye_mean_of_the_sound_speeds_in_km/s": 2.57, "highest_sound_speed_in_any_direction_in_km/s": 4.12, "lowest_sound_speed_in_any_direction_in_km/s": 1.98, "acoustic_impedance_of_a_polycrystal_in_MRayl": 19.9, "Debye_temperature_from_the_elastic_constants_in_K": 244, "least_lattice_thermal_conductivity_at_300_K_by_Cahill's_model_in_W/(m_K)": 0.46, "lattice_thermal_conductivity_at_300_K_by_Slack's_formula_in_W/(m_K)": null}, "structure": {"cell": {"a": 6.284}, "sites": [["Ga", "4a", 0, 0, 0], ["Sb", "4c", 0.25, 0.25, 0.25]], "relaxed_in": "RPBE", "starting_structure": "a calculated one from the Materials Project"}, "notes_on_the_results": {"notes": ["Sound, from the elastic constants by the DFT code's RPBE: in a polycrystal 3.89 km/s lengthwise and 2.34 in shear, from a bulk modulus of 40.1 GPa, a shear modulus of 28.1 GPa and a density of 5.13 g/cm³. Its acoustic impedance is 19.9 MRayl.", "The three waves' speeds in km/s are 3.62, 2.61 and 2.61 along a. Over all directions they range from 1.98 to 4.12.", "Debye temperature: 244 K, from a mean speed of 2.57 km/s, which is over the single crystal's directions and weights the slowest waves most.", "Cahill's model gives 0.46 W/(m K) at 300 K for the conductivity that its lattice would have as a glass, which is roughly the least that it could have.", "In RPBE it is a metal, whose electrons carry and scatter heat, so Slack's estimate is left out."]}, "run_times": {"this_calculation": ["RPBE relaxation in a fixed cell for the elastic constants, 2 runs (2 atoms, 19×19×19 k-mesh, 3 steps): 18 to 20 s each on 16 vCPUs (Intel Xeon)."]}}